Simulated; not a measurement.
{"formula": "BaRh2Bi2", "space_group": "Fddd", "property": "relaxed structure and formation energy", "method": {"name": "r²SCAN+rVV10", "program": "dft"}, "notes": ["A learned potential took the relaxation's first steps, and DFT finished it. No distortion of lower symmetry was looked for, except any that an order of spins or orbitals brings, so the crystal may be unstable against one.", "The values with spin–orbit coupling rest on a further run, with no atom moved. All the others leave it out. In our tests on four compounds of Pb, formation energies lay 0.12 eV per atom below measured enthalpies on average without the coupling, and 0.03 below with it.", "The hull is built from a list of measured and predicted phases of these elements, in the same method. Most of those were relaxed by a learned potential and then loosely by DFT, which in a few left the potential's cell as it was.", "In our tests the cohesive energies of 22 transition metals missed by 0.4 eV per atom on average, and a compound carries its elements' errors in proportion.", "Without spin–orbit coupling, which lowers free atoms of Tl, Pb, Bi and Po, the cohesive energy is too high.", "The states at the Fermi level are averaged over about 0.1 eV.", "The formation energy is relative to bcc Ba, fcc Rh and rhombohedral Bi."], "values": {"formation_energy_eV_per_atom": -0.465, "energy_above_hull_meV_per_atom": 76, "cohesive_energy_eV_per_atom": 4.26, "band_gap_eV": 0.0, "states_at_fermi_level_per_eV_per_atom": 0.68, "unenhanced_sommerfeld_coefficient_mJ_per_K2_per_mol_of_atoms": 1.61, "density_g_per_cm3": 9.64, "volume_Å3_per_atom": 26.22, "magnetic_order": "none", "formation_energy_with_spin_orbit_eV_per_atom": -0.429, "band_gap_with_spin_orbit_eV": 0.0, "states_at_fermi_level_with_spin_orbit_per_eV_per_atom": 0.63, "dimensions_of_bonding": 3, "is_polar": false, "nearest_neighbours_Å": {"Rh–Bi": 2.66, "Ba–Rh": 3.48}, "neighbours": {"Ba": "8 Rh (4 at 3.48 and 4 at 3.94 Å) and 10 Bi (2 at 3.62, 4 at 3.90 and 4 at 3.91 Å)", "Rh": "4 Bi (2 at 2.66 and 2 at 2.72 Å), 1 Rh at 2.83 Å and 4 Ba (2 at 3.48 and 2 at 3.94 Å) [2 more Rh at 3.41 Å]", "Bi": "4 Rh (2 at 2.66 and 2 at 2.72 Å), 2 Bi at 3.47 Å and 5 Ba (1 at 3.62, 2 at 3.90 and 2 at 3.91 Å)"}, "lowest_mixture_of_other_formulas": [{"formula": "BaRhBi2", "space_group": "Cmcm", "share_of_atoms": 0.8, "formation_energy_eV_per_atom": -0.675, "structure_is_from": "Alexandria"}, {"formula": "Rh", "share_of_atoms": 0.2}], "energy_above_that_mixture_meV_per_atom": 76}, "structure": {"origin_choice": 2, "cell": {"a": 6.371, "b": 11.731, "c": 14.035}, "sites": [["Ba", "8a", 0.125, 0.125, 0.125], ["Rh", "16g", 0.125, 0.125, 0.5243], ["Bi", "16f", 0.125, 0.4333, 0.125]], "relaxed_in": "r²SCAN+rVV10", "before_relaxation": {"source": "a calculated one from the Alexandria database", "space_group": "Fddd", "origin_choice": 2, "cell": {"a": 6.443, "b": 11.876, "c": 14.263}, "sites": [["Ba", "8a", 0.125, 0.125, 0.125], ["Rh", "16g", 0.125, 0.125, 0.524], ["Bi", "16f", 0.125, 0.4339, 0.125]]}}, "notes_on_the_results": {"notes": ["Another structure of this formula, one from Alexandria in space group P2_1/m, lies 59 meV per atom below the crystal. That structure has a formation energy of −0.524 eV per atom and 24.7 Å³ per atom, and is listed with 10 atoms in its primitive cell. On its own mesh of k-points, that structure's gap is zero in r²SCAN+rVV10.", "No lower state came from starting with parallel or opposed spins."], "on_the_method": {"known_error": "On compounds with a large volume per atom in our tests, it missed measured formation enthalpies by 0.06 eV per atom and volumes by 1.7% on average. Its competing phases and elements may have used any of our builds. Put on one zero, their energies agreed within 0.13 meV per atom in nine of ten, but about one magnetic run in fifty ended in another state."}}, "run_times": {"relaxation_and_ground_state": ["The learned potential PET-MAD, first guess at the structure, which DFT may not use (10 atoms): 9 s on 4 vCPUs (AMD EPYC).", "r²SCAN+rVV10 single point, 2 runs (10 atoms): 10 s (160 k-points, light settings) and 13 s (32 k-points, spin-polarised) on 4 vCPUs (Intel Xeon).", "r²SCAN+rVV10 single point, 9 runs: from 5 s (10 atoms, 160 k-points, spin-polarised, light settings) to 36 s (20 atoms, 80 k-points, spin-polarised, light settings) on 16 vCPUs, summing to 2.6 min.", "r²SCAN+rVV10 relaxation (10 atoms, 160 k-points, 5 steps): 15 s on 16 vCPUs (Intel Xeon).", "r²SCAN+rVV10 single point with band energies (10 atoms, 192 k-points, bands at 160 k-points): 24 s on 16 vCPUs (Intel Xeon).", "r²SCAN+rVV10 single point with density of states (10 atoms, 5×5×5 k-mesh, 10×10×10 k-mesh for the density of states): 26 s on 16 vCPUs (Intel Xeon).", "r²SCAN+rVV10+SOC single point with density of states (10 atoms, 5×5×5 k-mesh, 10×10×10 k-mesh for the density of states): 48 s on 16 vCPUs (Intel Xeon).", "Together these used 74 vCPU-minutes."]}}